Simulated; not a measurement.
{"material": "amorphous Dy₀.₈Si₀.₂O₁.₆ on GaN", "family": "amorphous insulators on GaN and silicon carbide", "design": {"channel": "GaN", "host": "Dy", "guest": "Si", "share": 0.2, "nitrogen": 0}, "what": "one periodic stack of amorphous Dy₀.₈Si₀.₂O₁.₆ and GaN(0001), with two interfaces", "formula": "Dy32Ga120H18N120O73Si8", "method": "Quenched from the melt with the learned potential PET-MAD, and partly relaxed in r²SCAN (our DFT code) with the channel's inner planes held. The barriers use this stack's line-up, HSE06 edges for the channel, and dielectric-dependent PBE0 edges for the vibrating glass. The channel is two mirrored halves, whose backs are capped with hydrogen and face each other across a gap.", "check_against_measurements": {"summary": "Barriers for holes were compared with 18 photoemission values from three groups, mostly of simple oxides on GaN. A change of insulator within one group's values was 0.63 eV off, against 1.03 eV for predicting no change, but among the metal oxides alone it was hardly better than predicting no change. Barriers for electrons failed the same check (1.6 eV off, no better than no change), and oxynitrides, the interface's own dipole and the other properties are unchecked.", "properties": {"barrier for holes": {"bar": "missed, with an error in a change of 0.63 eV, where 0.5 was allowed and predicting no change gives 1.03", "least_change_taken_as_resolved": "0.65 eV"}}, "failed": {"barrier for electrons": "an error in a change of 1.63 eV, against a bar of 0.50 and 1.60 for predicting no change"}}, "known_limit": "Against 12 measured cases on GaN and SiC, ten of this method's conduction edges were within about 0.8 eV, as often high as low. MgO's was about 3 eV too low, and that of an oxide of Al and Ti 1.5 eV too high. So a change in the barrier for electrons between insulators was no better than predicting none. Where our DFT code holds a lanthanide's 4f shell in the core, it uses pslibrary's PAW files with an added f projector. That projector was set by agreement with VASP, so a repeat in VASP isn't wholly independent.", "caveats": ["The learned potential treated Dy as Y. DFT has Dy with its 4f shell in the core, so the edges leave out any 4f levels.", "By our own rule, a cell is partly crystallised if its cations' strongest Bragg peak is over half a perfect crystal's. Glassy ones have 0.15 to 0.4 of it, and some lie between.", "The hybrid's gaps of these glasses can miss those of real films by about 2 eV either way. Silica's is 9.9 eV against a measured 8.9 (Afanas'ev and Stesmans, 2000), and MgO's barriers on GaN are 2.3 eV for holes and 0.1 for electrons, against a measured 1.2 and 2.8 (Supardan and colleagues, 2019)."], "quench_ps": 13.8, "partly_crystallised": false, "strongest_bragg_peak_of_the_cations": 0.236, "barriers_ev": {"electrons": 2.145, "holes": 0.823}, "r2scan_gap_at_one_k_point_ev": 2.423, "largest_force_left_ev_angstrom": 0.099, "structure_from_learned_potential": {"lattice_angstrom": [[9.567, 5.524, 0.0], [-9.567, 5.524, 0.0], [0.0, 0.0, 45.601]], "sites_fractional": [["Ga", 0.0002, 0.4938, 0.615], ["Ga", 0.1626, 0.8271, 0.6155], ["Ga", 0.9917, 0.9924, 0.6136], ["Ga", 0.1618, 0.3321, 0.6151], ["Ga", 0.3286, 0.6628, 0.6176], ["Ga", 0.3294, 0.1639, 0.6154], ["Ga", 0.4954, 0.4981, 0.6162], ["Ga", 0.6618, 0.8292, 0.6119], ["Ga", 0.4978, 0.9966, 0.6152], ["Ga", 0.6636, 0.3301, 0.6146], ["Ga", 0.8295, 0.6627, 0.6164], ["Ga", 0.8331, 0.1651, 0.6125], ["N", 0.1646, 0.6621, 0.6013], ["N", 0.3304, 0.997, 0.6017], ["N", 0.1606, 0.1626, 0.6021], ["N", 0.3289, 0.4977, 0.6018], ["N", 0.4937, 0.8282, 0.6013], ["N", 0.4959, 0.3311, 0.6013], ["N", 0.6633, 0.6612, 0.6008], ["N", 0.8292, 0.9969, 0.5996], ["N", 0.6638, 0.1629, 0.6007], ["N", 0.8336, 0.4987, 0.6025], ["N", 0.9964, 0.8281, 0.6012], ["N", 0.9984, 0.3303, 0.5993], ["Ga", 0.167, 0.6661, 0.5587], ["Ga", 0.333, 0.9997, 0.5587], ["Ga", 0.1662, 0.1666, 0.5586], ["Ga", 0.333, 0.5003, 0.5589], ["Ga", 0.4982, 0.8323, 0.5583], ["Ga", 0.4993, 0.3334, 0.5586], ["Ga", 0.6663, 0.665, 0.5582], ["Ga", 0.8331, 0.9999, 0.5573], ["Ga", 0.666, 0.1661, 0.558], ["Ga", 0.8338, 0.5003, 0.5588], ["Ga", 0.9997, 0.8321, 0.5584], ["Ga", 0.0005, 0.3336, 0.5574], ["N", 0.0, 0.5, 0.5443], ["N", 0.1667, 0.8333, 0.5443], ["N", 0.0, 0.0, 0.5443], ["N", 0.1667, 0.3333, 0.5443], ["N", 0.3333, 0.6667, 0.5443], ["N", 0.3333, 0.1667, 0.5443], ["N", 0.5, 0.5, 0.5443], ["N", 0.6667, 0.8333, 0.5443], ["N", 0.5, 0.0, 0.5443], ["N", 0.6667, 0.3333, 0.5443], ["N", 0.8333, 0.6667, 0.5443], ["N", 0.8333, 0.1667, 0.5443], ["Ga", 0.0, 0.5, 0.5014], ["Ga", 0.1667, 0.8333, 0.5014], ["Ga", 0.0, 0.0, 0.5014], ["Ga", 0.1667, 0.3333, 0.5014], ["Ga", 0.3333, 0.6667, 0.5014], ["Ga", 0.3333, 0.1667, 0.5014], ["Ga", 0.5, 0.5, 0.5014], ["Ga", 0.6667, 0.8333, 0.5014], ["Ga", 0.5, 0.0, 0.5014], ["Ga", 0.6667, 0.3333, 0.5014], ["Ga", 0.8333, 0.6667, 0.5014], ["Ga", 0.8333, 0.1667, 0.5014], ["N", 0.1667, 0.6667, 0.4873], ["N", 0.3333, 1.0, 0.4873], ["N", 0.1667, 0.1667, 0.4873], ["N", 0.3333, 0.5, 0.4873], ["N", 0.5, 0.8333, 0.4873], ["N", 0.5, 0.3333, 0.4873], ["N", 0.6667, 0.6667, 0.4873], ["N", 0.8333, 1.0, 0.4873], ["N", 0.6667, 0.1667, 0.4873], ["N", 0.8333, 0.5, 0.4873], ["N", 0.0, 0.8333, 0.4873], ["N", 1.0, 0.3333, 0.4873], ["Ga", 0.1667, 0.6667, 0.4444], ["Ga", 0.3333, 1.0, 0.4444], ["Ga", 0.1667, 0.1667, 0.4444], ["Ga", 0.3333, 0.5, 0.4444], ["Ga", 0.5, 0.8333, 0.4444], ["Ga", 0.5, 0.3333, 0.4444], ["Ga", 0.6667, 0.6667, 0.4444], ["Ga", 0.8333, 1.0, 0.4444], ["Ga", 0.6667, 0.1667, 0.4444], ["Ga", 0.8333, 0.5, 0.4444], ["Ga", 0.0, 0.8333, 0.4444], ["Ga", 1.0, 0.3333, 0.4444], ["N", 0.0, 0.5, 0.4304], ["N", 0.1667, 0.8333, 0.4304], ["N", 0.0, 0.0, 0.4304], ["N", 0.1667, 0.3333, 0.4304], ["N", 0.3333, 0.6667, 0.4304], ["N", 0.3333, 0.1667, 0.4304], ["N", 0.5, 0.5, 0.4304], ["N", 0.6667, 0.8333, 0.4304], ["N", 0.5, 0.0, 0.4304], ["N", 0.6667, 0.3333, 0.4304], ["N", 0.8333, 0.6667, 0.4304], ["N", 0.8333, 0.1667, 0.4304], ["Ga", 0.0, 0.5, 0.3875], ["Ga", 0.1667, 0.8333, 0.3875], ["Ga", 0.0, 0.0, 0.3875], ["Ga", 0.1667, 0.3333, 0.3875], ["Ga", 0.3333, 0.6667, 0.3875], ["Ga", 0.3333, 0.1667, 0.3875], ["Ga", 0.5, 0.5, 0.3875], ["Ga", 0.6667, 0.8333, 0.3875], ["Ga", 0.5, 0.0, 0.3875], ["Ga", 0.6667, 0.3333, 0.3875], ["Ga", 0.8333, 0.6667, 0.3875], ["Ga", 0.8333, 0.1667, 0.3875], ["N", 0.1667, 0.6667, 0.3734], ["N", 0.3333, 1.0, 0.3734], ["N", 0.1667, 0.1667, 0.3734], ["N", 0.3333, 0.5, 0.3734], ["N", 0.5, 0.8333, 0.3734], ["N", 0.5, 0.3333, 0.3734], ["N", 0.6667, 0.6667, 0.3734], ["N", 0.8333, 1.0, 0.3734], ["N", 0.6667, 0.1667, 0.3734], ["N", 0.8333, 0.5, 0.3734], ["N", 0.0, 0.8333, 0.3734], ["N", 1.0, 0.3333, 0.3734], ["H", 0.3333, 1.0, 0.3511], ["H", 0.1667, 0.1667, 0.3511], ["H", 0.3333, 0.5, 0.3511], ["H", 0.5, 0.8333, 0.3511], ["H", 0.6667, 0.6667, 0.3511], ["H", 0.6667, 0.1667, 0.3511], ["H", 0.8333, 0.5, 0.3511], ["H", 0.0, 0.8333, 0.3511], ["H", 1.0, 0.3333, 0.3511], ["Ga", 0.0025, 0.499, 0.9997], ["Ga", 0.1674, 0.8305, 0.0044], ["Ga", 0.0013, 0.9982, 0.0013], ["Ga", 0.1687, 0.3314, 0.9986], ["Ga", 0.3325, 0.6628, 0.9995], ["Ga", 0.3308, 0.1615, 0.0004], ["Ga", 0.5038, 0.506, 0.0002], ["Ga", 0.6683, 0.8363, 0.003], ["Ga", 0.4981, 0.9962, 0.9983], ["Ga", 0.6688, 0.336, 0.9974], ["Ga", 0.8333, 0.6663, 0.0016], ["Ga", 0.8365, 0.167, 0.9985], ["N", 0.1669, 0.6637, 0.0151], ["N", 0.3364, 0.0004, 0.0151], ["N", 0.1668, 0.1651, 0.0144], ["N", 0.3349, 0.4977, 0.0139], ["N", 0.499, 0.832, 0.0141], ["N", 0.4994, 0.3336, 0.0116], ["N", 0.6675, 0.6672, 0.0155], ["N", 0.8373, 0.0029, 0.0144], ["N", 0.6673, 0.1673, 0.0121], ["N", 0.8334, 0.4992, 0.0137], ["N", 0.9984, 0.8313, 0.0152], ["N", 0.0021, 0.3316, 0.0134], ["Ga", 0.1667, 0.6653, 0.0574], ["Ga", 0.335, 0.0009, 0.0575], ["Ga", 0.1669, 0.1672, 0.057], ["Ga", 0.3334, 0.4998, 0.0567], ["Ga", 0.499, 0.8333, 0.0569], ["Ga", 0.5004, 0.3335, 0.0561], ["Ga", 0.6666, 0.6663, 0.0578], ["Ga", 0.8344, 0.0014, 0.0573], ["Ga", 0.6668, 0.1668, 0.0557], ["Ga", 0.8334, 0.4993, 0.0566], ["Ga", 0.9993, 0.8331, 0.0578], ["Ga", 0.0004, 0.3328, 0.0563], ["N", 0.0, 0.5, 0.071], ["N", 0.1667, 0.8333, 0.071], ["N", 0.0, 0.0, 0.071], ["N", 0.1667, 0.3333, 0.071], ["N", 0.3333, 0.6667, 0.071], ["N", 0.3333, 0.1667, 0.071], ["N", 0.5, 0.5, 0.071], ["N", 0.6667, 0.8333, 0.071], ["N", 0.5, 0.0, 0.071], ["N", 0.6667, 0.3333, 0.071], ["N", 0.8333, 0.6667, 0.071], ["N", 0.8333, 0.1667, 0.071], ["Ga", 0.0, 0.5, 0.1139], ["Ga", 0.1667, 0.8333, 0.1139], ["Ga", 0.0, 0.0, 0.1139], ["Ga", 0.1667, 0.3333, 0.1139], ["Ga", 0.3333, 0.6667, 0.1139], ["Ga", 0.3333, 0.1667, 0.1139], ["Ga", 0.5, 0.5, 0.1139], ["Ga", 0.6667, 0.8333, 0.1139], ["Ga", 0.5, 0.0, 0.1139], ["Ga", 0.6667, 0.3333, 0.1139], ["Ga", 0.8333, 0.6667, 0.1139], ["Ga", 0.8333, 0.1667, 0.1139], ["N", 0.1667, 0.6667, 0.1279], ["N", 0.3333, 1.0, 0.1279], ["N", 0.1667, 0.1667, 0.1279], ["N", 0.3333, 0.5, 0.1279], ["N", 0.5, 0.8333, 0.1279], ["N", 0.5, 0.3333, 0.1279], ["N", 0.6667, 0.6667, 0.1279], ["N", 0.8333, 1.0, 0.1279], ["N", 0.6667, 0.1667, 0.1279], ["N", 0.8333, 0.5, 0.1279], ["N", 0.0, 0.8333, 0.1279], ["N", 1.0, 0.3333, 0.1279], ["Ga", 0.1667, 0.6667, 0.1709], ["Ga", 0.3333, 1.0, 0.1709], ["Ga", 0.1667, 0.1667, 0.1709], ["Ga", 0.3333, 0.5, 0.1709], ["Ga", 0.5, 0.8333, 0.1709], ["Ga", 0.5, 0.3333, 0.1709], ["Ga", 0.6667, 0.6667, 0.1709], ["Ga", 0.8333, 1.0, 0.1709], ["Ga", 0.6667, 0.1667, 0.1709], ["Ga", 0.8333, 0.5, 0.1709], ["Ga", 0.0, 0.8333, 0.1709], ["Ga", 1.0, 0.3333, 0.1709], ["N", 0.0, 0.5, 0.1849], ["N", 0.1667, 0.8333, 0.1849], ["N", 0.0, 0.0, 0.1849], ["N", 0.1667, 0.3333, 0.1849], ["N", 0.3333, 0.6667, 0.1849], ["N", 0.3333, 0.1667, 0.1849], ["N", 0.5, 0.5, 0.1849], ["N", 0.6667, 0.8333, 0.1849], ["N", 0.5, 0.0, 0.1849], ["N", 0.6667, 0.3333, 0.1849], ["N", 0.8333, 0.6667, 0.1849], ["N", 0.8333, 0.1667, 0.1849], ["Ga", 0.0, 0.5, 0.2278], ["Ga", 0.1667, 0.8333, 0.2278], ["Ga", 0.0, 0.0, 0.2278], ["Ga", 0.1667, 0.3333, 0.2278], ["Ga", 0.3333, 0.6667, 0.2278], ["Ga", 0.3333, 0.1667, 0.2278], ["Ga", 0.5, 0.5, 0.2278], ["Ga", 0.6667, 0.8333, 0.2278], ["Ga", 0.5, 0.0, 0.2278], ["Ga", 0.6667, 0.3333, 0.2278], ["Ga", 0.8333, 0.6667, 0.2278], ["Ga", 0.8333, 0.1667, 0.2278], ["N", 0.1667, 0.6667, 0.2419], ["N", 0.3333, 1.0, 0.2419], ["N", 0.1667, 0.1667, 0.2419], ["N", 0.3333, 0.5, 0.2419], ["N", 0.5, 0.8333, 0.2419], ["N", 0.5, 0.3333, 0.2419], ["N", 0.6667, 0.6667, 0.2419], ["N", 0.8333, 1.0, 0.2419], ["N", 0.6667, 0.1667, 0.2419], ["N", 0.8333, 0.5, 0.2419], ["N", 0.0, 0.8333, 0.2419], ["N", 1.0, 0.3333, 0.2419], ["H", 0.3333, 1.0, 0.2642], ["H", 0.1667, 0.1667, 0.2642], ["H", 0.3333, 0.5, 0.2642], ["H", 0.5, 0.8333, 0.2642], ["H", 0.6667, 0.6667, 0.2642], ["H", 0.6667, 0.1667, 0.2642], ["H", 0.8333, 0.5, 0.2642], ["H", 0.0, 0.8333, 0.2642], ["H", 1.0, 0.3333, 0.2642], ["Dy", 0.6183, 0.856, 0.8165], ["O", 0.9525, 0.9634, 0.6546], ["O", 0.8559, 0.3438, 0.9052], ["O", 0.3143, 0.158, 0.6561], ["O", 0.0379, 0.2293, 0.7734], ["Dy", 0.9318, 0.2955, 0.7406], ["Dy", 0.8607, 0.756, 0.8025], ["O", 0.8083, 0.6646, 0.9603], ["O", 0.3429, 0.2302, 0.8954], ["O", 0.7137, 0.032, 0.9024], ["O", 0.1585, 0.9379, 0.9154], ["O", 0.2835, 0.4463, 0.9016], ["Dy", 0.2932, 0.0183, 0.8787], ["O", 0.7947, 0.8414, 0.8389], ["O", 0.5019, 0.1567, 0.7064], ["Si", 0.6816, 0.6912, 0.9483], ["Dy", 0.6925, 0.8543, 0.7468], ["O", 0.0567, 0.0153, 0.793], ["O", 0.723, 0.2369, 0.7637], ["O", 0.0397, 0.7091, 0.8213], ["O", 0.1369, 0.6083, 0.9055], ["O", 0.9781, 0.6131, 0.7236], ["Si", 0.1627, 0.9813, 0.9489], ["Si", 0.009, 0.6072, 0.7591], ["O", 0.6194, 0.999, 0.8509], ["Dy", 0.6808, 0.1721, 0.6818], ["O", 0.4834, 0.6778, 0.7197], ["O", 0.2865, 0.3424, 0.8256], ["O", 0.4546, 0.8098, 0.8963], ["O", 0.0228, 0.4688, 0.6548], ["O", 0.6371, 0.7045, 0.7852], ["Dy", 0.6593, 0.1644, 0.9342], ["Dy", 0.7946, 0.6366, 0.723], ["Dy", 0.1273, 0.6444, 0.6873], ["O", 0.8486, 0.6035, 0.8883], ["Dy", 0.8584, 0.5221, 0.9314], ["O", 0.1822, 0.3259, 0.9587], ["Dy", 0.7282, 0.3839, 0.8004], ["O", 0.9977, 0.4947, 0.96], ["O", 0.1378, 0.9716, 0.7062], ["Dy", 0.1855, 0.2546, 0.8685], ["O", 0.4775, 0.4909, 0.6562], ["Dy", 0.5149, 0.8288, 0.6856], ["O", 0.0217, 0.9857, 0.9594], ["O", 0.2647, 0.6687, 0.8111], ["Dy", 0.1441, 0.4127, 0.8066], ["O", 0.6978, 0.8327, 0.9632], ["O", 0.8829, 0.8131, 0.7534], ["Dy", 0.2884, 0.1344, 0.8086], ["Dy", 0.3244, 0.669, 0.7534], ["Dy", 0.4963, 0.5123, 0.8107], ["O", 0.5152, 0.8715, 0.7701], ["Dy", 0.3083, 0.6183, 0.8707], ["O", 0.6542, 0.0081, 0.7164], ["Dy", 0.525, 0.0617, 0.7492], ["O", 0.2975, 0.1329, 0.9592], ["O", 0.0041, 0.2223, 0.701], ["O", 0.1063, 0.4347, 0.8548], ["O", 0.1619, 0.8099, 0.6552], ["O", 0.8333, 0.1492, 0.9578], ["Dy", 0.8576, 0.2116, 0.865], ["O", 0.6765, 0.8317, 0.6526], ["Dy", 0.1229, 0.1329, 0.6833], ["Si", 0.8095, 0.8243, 0.6668], ["Dy", 0.3239, 0.4945, 0.6884], ["O", 0.5939, 0.4551, 0.7234], ["Dy", 0.0796, 0.4015, 0.9264], ["O", 0.6735, 0.347, 0.9563], ["Si", 0.9813, 0.3131, 0.6729], ["O", 0.488, 0.9869, 0.9581], ["O", 0.5047, 0.6519, 0.847], ["O", 0.8368, 0.363, 0.8373], ["Dy", 0.9872, 0.5639, 0.8625], ["O", 0.5048, 0.066, 0.8951], ["O", 0.5059, 0.9927, 0.656], ["O", 0.3384, 0.4841, 0.7731], ["O", 0.3319, 0.6625, 0.6586], ["O", 0.1858, 0.0734, 0.8497], ["O", 0.314, 0.6484, 0.9603], ["O", 0.1501, 0.7551, 0.764], ["O", 0.71, 0.5559, 0.827], ["Si", 0.2131, 0.7804, 0.8225], ["O", 0.1367, 0.3237, 0.6565], ["Dy", 0.4059, 0.342, 0.7497], ["O", 0.3092, 0.3039, 0.7066], ["Dy", 0.1192, 0.9327, 0.7514], ["O", 0.8169, 0.6856, 0.6572], ["O", 0.9809, 0.1742, 0.8281], ["Dy", 0.5065, 0.3401, 0.6813], ["O", 0.5045, 0.3249, 0.794], ["O", 0.304, 0.9431, 0.8123], ["O", 0.1814, 0.5217, 0.7161], ["O", 0.3256, 0.1131, 0.7593], ["O", 0.8792, 0.3447, 0.6969], ["Dy", 0.7086, 0.6723, 0.8684], ["Dy", 0.8644, 0.0072, 0.9292], ["O", 0.3315, 0.8283, 0.7102], ["Si", 0.5649, 0.9642, 0.8846], ["O", 0.7816, 0.8158, 0.7015], ["Dy", 0.3016, 0.7894, 0.9337], ["O", 0.2334, 0.7805, 0.8588], ["O", 0.8548, 0.1856, 0.6528], ["O", 0.0007, 0.1835, 0.899], ["O", 0.8569, 0.5726, 0.7723], ["O", 0.5363, 0.5458, 0.9576], ["O", 0.1686, 0.8494, 0.9641], ["Dy", 0.3167, 0.9831, 0.6823], ["O", 0.8051, 0.9947, 0.7865], ["Dy", 0.3612, 0.3509, 0.933], ["Si", 0.9662, 0.0973, 0.7965], ["O", 0.0391, 0.484, 0.7696], ["O", 0.7117, 0.7422, 0.9147], ["O", 0.6557, 0.3218, 0.6544]]}, "structure_after_r2scan": {"lattice_angstrom": [[9.567, 5.524, 0.0], [-9.567, 5.524, 0.0], [0.0, 0.0, 45.601]], "sites_fractional": [["Ga", 0.0012, 0.4953, 0.616], ["Ga", 0.1648, 0.8301, 0.6157], ["Ga", 0.9942, 0.9956, 0.6139], ["Ga", 0.1632, 0.3348, 0.6162], ["Ga", 0.3315, 0.6666, 0.6181], ["Ga", 0.331, 0.1666, 0.6157], ["Ga", 0.4972, 0.5012, 0.6162], ["Ga", 0.6637, 0.8321, 0.6121], ["Ga", 0.5, 0.9998, 0.6156], ["Ga", 0.6658, 0.3337, 0.6149], ["Ga", 0.8311, 0.666, 0.6167], ["Ga", 0.8354, 0.1676, 0.6135], ["N", 0.1658, 0.6637, 0.6018], ["N", 0.3325, 0.9999, 0.6018], ["N", 0.1623, 0.1659, 0.6024], ["N", 0.3297, 0.5002, 0.6021], ["N", 0.4958, 0.8314, 0.6014], ["N", 0.4975, 0.3336, 0.6014], ["N", 0.6654, 0.6643, 0.6009], ["N", 0.8313, 0.9999, 0.5999], ["N", 0.6665, 0.1662, 0.6011], ["N", 0.836, 0.5021, 0.6027], ["N", 0.9982, 0.8309, 0.6014], ["N", 0.0002, 0.3328, 0.5999], ["Ga", 0.167, 0.666, 0.5591], ["Ga", 0.3333, 0.0001, 0.5589], ["Ga", 0.1663, 0.1672, 0.5589], ["Ga", 0.3328, 0.5005, 0.5592], ["Ga", 0.4983, 0.8326, 0.5585], ["Ga", 0.4995, 0.3336, 0.5587], ["Ga", 0.6665, 0.6654, 0.5583], ["Ga", 0.8334, 0.0005, 0.5576], ["Ga", 0.6664, 0.1664, 0.5584], ["Ga", 0.8344, 0.5009, 0.5591], ["Ga", 0.9998, 0.8324, 0.5586], ["Ga", 0.0007, 0.3339, 0.5579], ["N", 0.0, 0.5, 0.5443], ["N", 0.1667, 0.8333, 0.5443], ["N", 0.0, 0.0, 0.5443], ["N", 0.1667, 0.3333, 0.5443], ["N", 0.3333, 0.6667, 0.5443], ["N", 0.3333, 0.1667, 0.5443], ["N", 0.5, 0.5, 0.5443], ["N", 0.6667, 0.8333, 0.5443], ["N", 0.5, 0.0, 0.5443], ["N", 0.6667, 0.3333, 0.5443], ["N", 0.8333, 0.6667, 0.5443], ["N", 0.8333, 0.1667, 0.5443], ["Ga", 0.0, 0.5, 0.5014], ["Ga", 0.1667, 0.8333, 0.5014], ["Ga", 0.0, 0.0, 0.5014], ["Ga", 0.1667, 0.3333, 0.5014], ["Ga", 0.3333, 0.6667, 0.5014], ["Ga", 0.3333, 0.1667, 0.5014], ["Ga", 0.5, 0.5, 0.5014], ["Ga", 0.6667, 0.8333, 0.5014], ["Ga", 0.5, 0.0, 0.5014], ["Ga", 0.6667, 0.3333, 0.5014], ["Ga", 0.8333, 0.6667, 0.5014], ["Ga", 0.8333, 0.1667, 0.5014], ["N", 0.1667, 0.6667, 0.4873], ["N", 0.3333, 1.0, 0.4873], ["N", 0.1667, 0.1667, 0.4873], ["N", 0.3333, 0.5, 0.4873], ["N", 0.5, 0.8333, 0.4873], ["N", 0.5, 0.3333, 0.4873], ["N", 0.6667, 0.6667, 0.4873], ["N", 0.8333, 1.0, 0.4873], ["N", 0.6667, 0.1667, 0.4873], ["N", 0.8333, 0.5, 0.4873], ["N", 0.0, 0.8333, 0.4873], ["N", 1.0, 0.3333, 0.4873], ["Ga", 0.1667, 0.6667, 0.4444], ["Ga", 0.3333, 1.0, 0.4444], ["Ga", 0.1667, 0.1667, 0.4444], ["Ga", 0.3333, 0.5, 0.4444], ["Ga", 0.5, 0.8333, 0.4444], ["Ga", 0.5, 0.3333, 0.4444], ["Ga", 0.6667, 0.6667, 0.4444], ["Ga", 0.8333, 1.0, 0.4444], ["Ga", 0.6667, 0.1667, 0.4444], ["Ga", 0.8333, 0.5, 0.4444], ["Ga", 0.0, 0.8333, 0.4444], ["Ga", 1.0, 0.3333, 0.4444], ["N", 0.0, 0.5, 0.4304], ["N", 0.1667, 0.8333, 0.4304], ["N", 0.0, 0.0, 0.4304], ["N", 0.1667, 0.3333, 0.4304], ["N", 0.3333, 0.6667, 0.4304], ["N", 0.3333, 0.1667, 0.4304], ["N", 0.5, 0.5, 0.4304], ["N", 0.6667, 0.8333, 0.4304], ["N", 0.5, 0.0, 0.4304], ["N", 0.6667, 0.3333, 0.4304], ["N", 0.8333, 0.6667, 0.4304], ["N", 0.8333, 0.1667, 0.4304], ["Ga", 0.0, 0.5, 0.3875], ["Ga", 0.1667, 0.8333, 0.3875], ["Ga", 0.0, 0.0, 0.3875], ["Ga", 0.1667, 0.3333, 0.3875], ["Ga", 0.3333, 0.6667, 0.3875], ["Ga", 0.3333, 0.1667, 0.3875], ["Ga", 0.5, 0.5, 0.3875], ["Ga", 0.6667, 0.8333, 0.3875], ["Ga", 0.5, 0.0, 0.3875], ["Ga", 0.6667, 0.3333, 0.3875], ["Ga", 0.8333, 0.6667, 0.3875], ["Ga", 0.8333, 0.1667, 0.3875], ["N", 0.1667, 0.6667, 0.3734], ["N", 0.3333, 1.0, 0.3734], ["N", 0.1667, 0.1667, 0.3734], ["N", 0.3333, 0.5, 0.3734], ["N", 0.5, 0.8333, 0.3734], ["N", 0.5, 0.3333, 0.3734], ["N", 0.6667, 0.6667, 0.3734], ["N", 0.8333, 1.0, 0.3734], ["N", 0.6667, 0.1667, 0.3734], ["N", 0.8333, 0.5, 0.3734], ["N", 0.0, 0.8333, 0.3734], ["N", 1.0, 0.3333, 0.3734], ["H", 0.3333, 1.0, 0.3511], ["H", 0.1667, 0.1667, 0.3511], ["H", 0.3333, 0.5, 0.3511], ["H", 0.5, 0.8333, 0.3511], ["H", 0.6667, 0.6667, 0.3511], ["H", 0.6667, 0.1667, 0.3511], ["H", 0.8333, 0.5, 0.3511], ["H", 0.0, 0.8333, 0.3511], ["H", 1.0, 0.3333, 0.3511], ["Ga", 0.0037, 0.5012, 0.999], ["Ga", 0.1687, 0.8326, 0.0041], ["Ga", 0.0024, 0.0001, 0.0012], ["Ga", 0.1688, 0.3333, 0.9983], ["Ga", 0.3337, 0.6647, 0.9991], ["Ga", 0.332, 0.1638, 0.0004], ["Ga", 0.5054, 0.5083, 1.0], ["Ga", 0.6695, 0.8379, 0.0025], ["Ga", 0.499, 0.9983, 0.9977], ["Ga", 0.6705, 0.3383, 0.997], ["Ga", 0.8344, 0.6682, 0.0013], ["Ga", 0.8371, 0.1683, 0.9983], ["N", 0.1682, 0.6656, 0.0148], ["N", 0.3376, 0.0025, 0.015], ["N", 0.1678, 0.1672, 0.0143], ["N", 0.336, 0.4993, 0.0136], ["N", 0.5005, 0.8341, 0.0138], ["N", 0.5009, 0.3357, 0.0115], ["N", 0.669, 0.6691, 0.0153], ["N", 0.8384, 0.0042, 0.0143], ["N", 0.6683, 0.1689, 0.0119], ["N", 0.8351, 0.5013, 0.0135], ["N", 0.9996, 0.8331, 0.0151], ["N", 0.0026, 0.3336, 0.0132], ["Ga", 0.1667, 0.6655, 0.0572], ["Ga", 0.3352, 0.0011, 0.0573], ["Ga", 0.1669, 0.1675, 0.0569], ["Ga", 0.3334, 0.4998, 0.0564], ["Ga", 0.4991, 0.8336, 0.0566], ["Ga", 0.5006, 0.3338, 0.056], ["Ga", 0.6667, 0.6666, 0.0576], ["Ga", 0.8345, 0.0015, 0.0571], ["Ga", 0.6668, 0.1669, 0.0555], ["Ga", 0.8336, 0.4996, 0.0564], ["Ga", 0.9993, 0.8332, 0.0577], ["Ga", 0.0004, 0.3332, 0.0561], ["N", 0.0, 0.5, 0.071], ["N", 0.1667, 0.8333, 0.071], ["N", 0.0, 0.0, 0.071], ["N", 0.1667, 0.3333, 0.071], ["N", 0.3333, 0.6667, 0.071], ["N", 0.3333, 0.1667, 0.071], ["N", 0.5, 0.5, 0.071], ["N", 0.6667, 0.8333, 0.071], ["N", 0.5, 0.0, 0.071], ["N", 0.6667, 0.3333, 0.071], ["N", 0.8333, 0.6667, 0.071], ["N", 0.8333, 0.1667, 0.071], ["Ga", 0.0, 0.5, 0.1139], ["Ga", 0.1667, 0.8333, 0.1139], ["Ga", 0.0, 0.0, 0.1139], ["Ga", 0.1667, 0.3333, 0.1139], ["Ga", 0.3333, 0.6667, 0.1139], ["Ga", 0.3333, 0.1667, 0.1139], ["Ga", 0.5, 0.5, 0.1139], ["Ga", 0.6667, 0.8333, 0.1139], ["Ga", 0.5, 0.0, 0.1139], ["Ga", 0.6667, 0.3333, 0.1139], ["Ga", 0.8333, 0.6667, 0.1139], ["Ga", 0.8333, 0.1667, 0.1139], ["N", 0.1667, 0.6667, 0.1279], ["N", 0.3333, 1.0, 0.1279], ["N", 0.1667, 0.1667, 0.1279], ["N", 0.3333, 0.5, 0.1279], ["N", 0.5, 0.8333, 0.1279], ["N", 0.5, 0.3333, 0.1279], ["N", 0.6667, 0.6667, 0.1279], ["N", 0.8333, 1.0, 0.1279], ["N", 0.6667, 0.1667, 0.1279], ["N", 0.8333, 0.5, 0.1279], ["N", 0.0, 0.8333, 0.1279], ["N", 1.0, 0.3333, 0.1279], ["Ga", 0.1667, 0.6667, 0.1709], ["Ga", 0.3333, 1.0, 0.1709], ["Ga", 0.1667, 0.1667, 0.1709], ["Ga", 0.3333, 0.5, 0.1709], ["Ga", 0.5, 0.8333, 0.1709], ["Ga", 0.5, 0.3333, 0.1709], ["Ga", 0.6667, 0.6667, 0.1709], ["Ga", 0.8333, 1.0, 0.1709], ["Ga", 0.6667, 0.1667, 0.1709], ["Ga", 0.8333, 0.5, 0.1709], ["Ga", 0.0, 0.8333, 0.1709], ["Ga", 1.0, 0.3333, 0.1709], ["N", 0.0, 0.5, 0.1849], ["N", 0.1667, 0.8333, 0.1849], ["N", 0.0, 0.0, 0.1849], ["N", 0.1667, 0.3333, 0.1849], ["N", 0.3333, 0.6667, 0.1849], ["N", 0.3333, 0.1667, 0.1849], ["N", 0.5, 0.5, 0.1849], ["N", 0.6667, 0.8333, 0.1849], ["N", 0.5, 0.0, 0.1849], ["N", 0.6667, 0.3333, 0.1849], ["N", 0.8333, 0.6667, 0.1849], ["N", 0.8333, 0.1667, 0.1849], ["Ga", 0.0, 0.5, 0.2278], ["Ga", 0.1667, 0.8333, 0.2278], ["Ga", 0.0, 0.0, 0.2278], ["Ga", 0.1667, 0.3333, 0.2278], ["Ga", 0.3333, 0.6667, 0.2278], ["Ga", 0.3333, 0.1667, 0.2278], ["Ga", 0.5, 0.5, 0.2278], ["Ga", 0.6667, 0.8333, 0.2278], ["Ga", 0.5, 0.0, 0.2278], ["Ga", 0.6667, 0.3333, 0.2278], ["Ga", 0.8333, 0.6667, 0.2278], ["Ga", 0.8333, 0.1667, 0.2278], ["N", 0.1667, 0.6667, 0.2419], ["N", 0.3333, 1.0, 0.2419], ["N", 0.1667, 0.1667, 0.2419], ["N", 0.3333, 0.5, 0.2419], ["N", 0.5, 0.8333, 0.2419], ["N", 0.5, 0.3333, 0.2419], ["N", 0.6667, 0.6667, 0.2419], ["N", 0.8333, 1.0, 0.2419], ["N", 0.6667, 0.1667, 0.2419], ["N", 0.8333, 0.5, 0.2419], ["N", 0.0, 0.8333, 0.2419], ["N", 1.0, 0.3333, 0.2419], ["H", 0.3333, 1.0, 0.2642], ["H", 0.1667, 0.1667, 0.2642], ["H", 0.3333, 0.5, 0.2642], ["H", 0.5, 0.8333, 0.2642], ["H", 0.6667, 0.6667, 0.2642], ["H", 0.6667, 0.1667, 0.2642], ["H", 0.8333, 0.5, 0.2642], ["H", 0.0, 0.8333, 0.2642], ["H", 1.0, 0.3333, 0.2642], ["Dy", 0.6261, 0.8643, 0.8156], ["O", 0.9573, 0.9706, 0.6547], ["O", 0.8598, 0.3481, 0.9051], ["O", 0.3176, 0.1636, 0.6563], ["O", 0.0482, 0.2301, 0.7731], ["Dy", 0.8937, 0.2474, 0.7429], ["Dy", 0.8622, 0.755, 0.8011], ["O", 0.8102, 0.6667, 0.96], ["O", 0.341, 0.2327, 0.8963], ["O", 0.7163, 0.0343, 0.902], ["O", 0.1589, 0.9431, 0.9154], ["O", 0.286, 0.4528, 0.9008], ["Dy", 0.2999, 0.0272, 0.88], ["O", 0.8027, 0.8494, 0.8372], ["O", 0.5048, 0.1654, 0.7065], ["Si", 0.6838, 0.6936, 0.9477], ["Dy", 0.6938, 0.8552, 0.7467], ["O", 0.0573, 0.0123, 0.7935], ["O", 0.7034, 0.2261, 0.7659], ["O", 0.0331, 0.7049, 0.8198], ["O", 0.1403, 0.6158, 0.9043], ["O", 0.9694, 0.6088, 0.7204], ["Si", 0.1644, 0.9854, 0.9489], ["Si", 0.9962, 0.5875, 0.7554], ["O", 0.6262, 0.0071, 0.85], ["Dy", 0.684, 0.1828, 0.6821], ["O", 0.4927, 0.6888, 0.7199], ["O", 0.2865, 0.3474, 0.825], ["O", 0.4513, 0.8217, 0.8948], ["O", 0.0205, 0.4704, 0.6563], ["O", 0.6429, 0.7102, 0.7851], ["Dy", 0.664, 0.1692, 0.9337], ["Dy", 0.7954, 0.6437, 0.722], ["Dy", 0.1284, 0.6487, 0.6866], ["O", 0.8528, 0.609, 0.8872], ["Dy", 0.8621, 0.5269, 0.9302], ["O", 0.1789, 0.3287, 0.9583], ["Dy", 0.7279, 0.3859, 0.7996], ["O", 0.0032, 0.5016, 0.9593], ["O", 0.1417, 0.9724, 0.7075], ["Dy", 0.1884, 0.2593, 0.8678], ["O", 0.4812, 0.4983, 0.6559], ["Dy", 0.5239, 0.8412, 0.6863], ["O", 0.0229, 0.9885, 0.9596], ["O", 0.2539, 0.6618, 0.8083], ["Dy", 0.1438, 0.4145, 0.8047], ["O", 0.6998, 0.8348, 0.9628], ["O", 0.8878, 0.8181, 0.753], ["Dy", 0.2909, 0.1385, 0.8072], ["Dy", 0.3283, 0.6773, 0.7536], ["Dy", 0.4972, 0.5181, 0.8101], ["O", 0.5195, 0.8736, 0.7708], ["Dy", 0.3103, 0.6246, 0.8692], ["O", 0.6698, 0.0258, 0.7182], ["Dy", 0.511, 0.0545, 0.749], ["O", 0.2983, 0.1374, 0.9592], ["O", 0.0068, 0.2207, 0.7024], ["O", 0.1048, 0.4349, 0.8547], ["O", 0.1689, 0.8181, 0.6553], ["O", 0.834, 0.1504, 0.9577], ["Dy", 0.8634, 0.2196, 0.864], ["O", 0.6796, 0.8389, 0.6527], ["Dy", 0.1271, 0.1359, 0.6847], ["Si", 0.8135, 0.8326, 0.6669], ["Dy", 0.3332, 0.5058, 0.6892], ["O", 0.5926, 0.464, 0.7229], ["Dy", 0.0814, 0.4072, 0.9249], ["O", 0.6802, 0.3516, 0.9562], ["Si", 0.9839, 0.3133, 0.675], ["O", 0.4893, 0.9914, 0.9575], ["O", 0.5105, 0.663, 0.8461], ["O", 0.8378, 0.3681, 0.8371], ["Dy", 0.9892, 0.5682, 0.861], ["O", 0.5183, 0.0838, 0.8937], ["O", 0.5102, 0.0003, 0.6563], ["O", 0.3413, 0.4897, 0.7728], ["O", 0.3389, 0.6739, 0.6592], ["O", 0.1988, 0.0802, 0.8494], ["O", 0.3193, 0.6532, 0.9598], ["O", 0.1412, 0.7321, 0.7612], ["O", 0.7108, 0.5599, 0.8266], ["Si", 0.2065, 0.777, 0.8194], ["O", 0.1399, 0.3298, 0.6577], ["Dy", 0.407, 0.3461, 0.7493], ["O", 0.3121, 0.3101, 0.7064], ["Dy", 0.125, 0.9237, 0.7526], ["O", 0.8198, 0.693, 0.6575], ["O", 0.9841, 0.1753, 0.8278], ["Dy", 0.508, 0.3467, 0.6814], ["O", 0.5039, 0.3294, 0.7941], ["O", 0.2866, 0.9329, 0.8049], ["O", 0.1976, 0.5453, 0.7156], ["O", 0.3253, 0.1173, 0.7584], ["O", 0.8827, 0.3415, 0.6998], ["Dy", 0.7159, 0.6808, 0.867], ["Dy", 0.8691, 0.0138, 0.9287], ["O", 0.3522, 0.8528, 0.7132], ["Si", 0.5701, 0.9744, 0.8835], ["O", 0.7854, 0.8271, 0.7015], ["Dy", 0.3027, 0.7918, 0.9333], ["O", 0.2372, 0.7857, 0.8552], ["O", 0.8572, 0.1899, 0.6538], ["O", 0.0046, 0.1893, 0.8988], ["O", 0.8502, 0.5692, 0.7696], ["O", 0.5385, 0.5482, 0.9575], ["O", 0.172, 0.8538, 0.9639], ["Dy", 0.3212, 0.9902, 0.6829], ["O", 0.8111, 0.0082, 0.7844], ["Dy", 0.3593, 0.3579, 0.933], ["Si", 0.9721, 0.0989, 0.7962], ["O", 0.009, 0.4552, 0.7667], ["O", 0.7114, 0.7411, 0.914], ["O", 0.6609, 0.3313, 0.6546]]}, "definitions": "The barrier for holes is the channel's valence edge less the insulator's, and that for electrons is the insulator's conduction edge less the channel's. By our own rule, the glass's valence edge passes over one filled level for every 20 anions, which in oxides usually puts it 0.2 to 0.7 eV under the highest, and with nitrogen can put it further. Its conduction edge passes over up to as many empty levels that are spread over fewer than ten atoms.", "run_times": ["r²SCAN and HSE06 on the channel's crystal in our DFT code (4 atoms): 11 s on 16 vCPUs (Intel Xeon).", "melt, quench and vibrations of the glass with PET-MAD, 6 runs (104 atoms): 2,718 to 3,386 s each on 4 vCPUs (AMD EPYC).", "r²SCAN relaxation of the glass in our DFT code, 6 runs (104 atoms): 102 to 587 s each on 16 vCPUs (AMD EPYC, Intel Xeon).", "levels of the glass in our DFT code, once with HSE06 and twice with dielectric-dependent PBE0, 6 runs (104 atoms): 257 to 673 s each on 16 vCPUs (AMD EPYC, Intel Xeon).", "melt and quench of the insulator on the channel with PET-MAD, 10 runs (281 atoms): 924 to 1,622 s each on 16 vCPUs (AMD EPYC, Intel Xeon).", "r²SCAN relaxation of the stack in our DFT code, 10 runs (371 atoms): 361 to 943 s each on 16 vCPUs (AMD EPYC, Intel Xeon)."]}